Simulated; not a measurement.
{"formula": "CrNi9Sn2", "space_group": "P4/mmm", "property": "Bader charges", "method": {"name": "r²SCAN, with Bader's analysis of the density", "program": "our DFT code", "known_error": "In our tests on over 100 crystals, our DFT code's and VASP's mean charges of an element differed by 0.01 e in the median, and by about 0.3 e at most, in perchlorates, where our DFT code's match a calculation with all the electrons."}, "notes": ["Sites are numbered by element in the order of the structure's list, and are given only where an element's atoms differ by 0.05 e or more.", "A Bader charge is not an oxidation state: in a salt it's usually smaller, and in an alloy it also counts how the atoms share the space.", "Our own script averages the atoms' charges, and gives any maximum of the density on a bond between two like atoms of a non-metal or metalloid to those atoms.", "Electrons between the atoms, as in an electride, count as an atom's unless the density has a maximum there.", "The values leave out spin–orbit coupling.", "The remaining notes are on the crystal's structure and ground state.", "r²SCAN puts the magnetic metals Cr, Fe and Co too low in energy beside many of their compounds, so one that has been made can seem unstable, most of all where that element is among its competing phases.", "r²SCAN can give a metal moments that are too large, or that the real one lacks, and can choose the wrong order."], "caution": "The crystal's structure or ground state is in some doubt; see the notes after the results.", "values": {"mean_charges_e": {"Cr": 0.86, "Ni": -0.22, "Sn": 0.56}, "charges_of_unlike_sites_e": {"Ni1": -0.23, "Ni2": -0.18, "Ni3": -0.21, "Ni4": -0.24}, "mean_basin_volumes_Å3": {"Cr": 9.8, "Ni": 11.6, "Sn": 14.7}}, "structure": {"cell": {"a": 3.645, "c": 10.836}, "sites": [["Cr", "1a", 0, 0, 0], ["Ni", "1c", 0.5, 0.5, 0], ["Ni", "2e", 0, 0.5, 0.5], ["Ni", "2h", 0.5, 0.5, 0.3284], ["Ni", "4i", 0, 0.5, 0.1544], ["Sn", "2g", 0, 0, 0.3278]], "relaxed_in": "r²SCAN", "starting_structure": "a calculated one from the Alexandria database"}, "ground_state": {"method": "r²SCAN", "program": "our DFT code", "energy_above_hull_meV_per_atom": 25, "magnetic_order": "ferromagnetic", "kind_of_order_is_decided_in_this_method": false}, "notes_on_the_results": {"notes": ["The remaining notes are on the crystal's structure and ground state.", "The magnetic order is undecided, since the lowest states are too close to rank with confidence."]}, "run_times": {"this_property": ["Our DFT code, r²SCAN single point with Bader charges (12 atoms, 784 k-points, spin-polarised): 1.8 min on 16 vCPUs (AMD EPYC)."]}}